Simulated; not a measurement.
{"title": "Mo dissolved in Os", "series": ["Guests in Os, on the host's site", "Mo in elemental metals, on the host's site"], "method": "Plane-wave PAW DFT in our DFT code, in a neutral periodic cell of the ideal crystal, of fixed size, at 0 K, with no zero-point energy or spin–orbit coupling. The learned potential PET-OMat-S 1.0 proposed starting structures, and gives none of the values. r²SCAN relaxed them with quicker settings: a 3×3×2 k-mesh, a smearing of 0.2 eV, coarser grids, larger cores for a host's late metals, and plane waves that fade out around 390 eV. r²SCAN's energies are single points at those structures, on a 6×6×5 mesh (interpolated from a coarser one) with that cutoff at 570 eV and a search for lower electronic and magnetic states, and are extrapolated from a smearing of 0.1 eV to none. PBEsol, RPBE and optB86b-vdW gave single points on the coarse mesh, with spin only where r²SCAN has moments and with those structures stretched to each one's own lattice, and take r²SCAN's correction for the mesh.", "definitions": "A solution energy is that of putting one guest atom in the crystal, and is positive where that costs energy. The guest comes from body-centred cubic Mo. A removed host atom joins the host. A relaxation volume is by how much the defect would swell the crystal at a fixed shape (which the bulk modulus also assumes), from the cell's pressure. The strain energy is roughly what that swelling would take off the solution energy, and hasn't been taken off. A route's highest saddle includes the making of any vacancy, and so is its activation energy in equilibrium, along its easiest direction. Routes and sites that aren't listed aren't compared, and may be lower.", "known_errors": "These solution energies haven't been checked against measurements. In metals, solutes' activation energies by vacancies were on average 6% off the measured ones, and their differences 74%. That misses our mark for the differences. In tests, a final mesh 1.6 times as dense moved 9 solution energies by 0.03 eV on average (0.9% of their size, and 0.06 eV at most). Cells of twice the size moved 15 solution energies by 0.05 eV on average (1.4% of their size, and 0.19 eV at most). VASP in our DFT code's place moved 9 solution energies by 0.01 eV on average (0.3% of their size, and 0.03 eV at most).", "host": {"name": "Os", "structure": "hexagonal close-packed", "space_group": "P6_3/mmc (194)", "r²SCAN lattice constants, Å": [2.738, 2.738, 4.318], "r²SCAN bulk modulus, GPa": 427, "supercell": "96 sites, at least 10.95 Å from their images"}, "sites": {"on the Os site": {"solution energy, eV": {"r²SCAN": -0.34, "PBEsol": -0.35, "RPBE": -0.35, "optB86b-vdW": -0.39}, "agreement": "r²SCAN, PBEsol, RPBE and optB86b-vdW put it from -0.39 to -0.34 eV, a spread of 15% of r²SCAN's value.", "in r²SCAN": {"guest's nearest atoms' distances, Å": {"Os": [2.68, 2.68, 2.68, 2.68, 2.68, 2.68, 2.75, 2.75, 2.75, 2.75, 2.75, 2.75]}, "guest's Bader charge, e": 0.98, "guest's Bader volume, Å³": 11.6, "guest's moment, μB": 0.0, "relaxation volume, Å³": 1.3, "those distances in the perfect crystal, Å": {"Os": [2.68, 2.68, 2.68, 2.68, 2.68, 2.68, 2.74, 2.74, 2.74, 2.74, 2.74, 2.74]}, "guest's distance from the site, Å": 0.0, "largest move of a host atom, Å": 0.01, "strain energy of the fixed cell, eV": 0.0, "atoms around the guest (x y z from it, Å)": "Os -1.37 -0.79 -2.16; Os 0.00 1.59 -2.16; Os 1.37 -0.79 -2.16; Os 0.00 1.59 2.16; Os 1.37 -0.79 2.16; Os -1.37 -0.79 2.16; Os -1.37 -2.38 0.00; Os -1.38 2.38 0.00; Os 1.38 2.38 0.00; Os 2.75 0.00 0.00; Os 1.37 -2.38 0.00; Os -2.75 0.00 0.00"}}}, "compared": {"each route's highest saddle over the guest on its lowest site, eV": {"by vacancies": {"r²SCAN": 6.48, "PBEsol": 6.73, "RPBE": 6.06, "optB86b-vdW": 6.41}}}, "run_times": ["r²SCAN relaxation of the perfect supercell, in our DFT code (96 atoms): 90 s on 16 vCPUs (AMD EPYC).", "r²SCAN single points at the full cutoff, on the fine mesh with a search for lower electronic states, and on the coarse mesh, in our DFT code, 2 runs (96 atoms): 1,762 to 2,570 s each on 16 vCPUs (AMD EPYC, Intel Xeon).", "single points in PBEsol, RPBE, optB86b-vdW, in our DFT code, 2 runs (96 atoms): 238 to 494 s each on 8 vCPUs (AMD EPYC).", "relaxations of a reference crystal or molecule in each functional, in our DFT code, 4 runs (1 to 2 atoms): 12 to 20 s each on 8 vCPUs (AMD EPYC, Intel Xeon).", "a search for single sites' forms with the learned potential PET-OMat-S 1.0, which only proposes structures (96 atoms): 42 s on 4 vCPUs (Intel Xeon).", "r²SCAN relaxations of one site, in our DFT code (96 atoms): 232 s on 8 vCPUs (AMD EPYC)."]}